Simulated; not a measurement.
{"formula": "Sr2NdTaO6", "space_group": "P2_1/c", "property": "infrared spectrum", "method": {"name": "r²SCAN, from the harmonic vibrations at Γ and the Born charges", "program": "our DFT code", "known_error": "In our tests of r²SCAN on 200 measured infrared and Raman lines of 41 crystals, half of the frequencies were within 1.6% and nine in ten within 7%, soft ones worst, but no intensity was compared with a measurement; none of those tests used our PAW files with 4f in the core."}, "notes": ["By symmetry, the optical modes are 12Ag + 12Bg, seen in Raman spectra alone; and 17Au + 16Bu, seen in infrared spectra alone.", "Only a few kinds of bond are examined in naming a mode's motion, so it may also stretch others.", "The lines are at their harmonic, transverse frequencies. Stability away from Γ wasn't calculated. Intensities are areas, averaged over directions and for a mole of the formula as it's written. A relative one has the largest as 100, and is null where symmetry forbids the line. Brackets give the direction of the field that is absorbed. Only the main shares of the kinetic energy are given.", "The values leave out spin–orbit coupling.", "The remaining notes are on the crystal's structure and ground state.", "Nd is calculated as trivalent, with its 4f electrons held in the core, so their moment and levels are left out. Its PAW file is pslibrary's, regenerated with an added f projector that was set by agreement with VASP.", "The gap in r²SCAN is usually too narrow, but the 4f levels that are left out, above all Pr's and Tb's, can really lie inside a wide gap, and make the real one narrower still.", "The ground state's values with spin–orbit coupling are our DFT code's without it, plus the changes that VASP finds in r²SCAN, since our DFT code can't add it with our PAW files that hold 4f electrons in the core."], "values": {"infrared_active_lines": 33, "strongest_line_cm-1": 256, "its_intensity_km_per_mol": 1549, "total_intensity_km_per_mol": 11344, "highest_polar_longitudinal_frequency_cm-1": 678, "lines": [{"frequency_cm-1": 77, "symmetry": "Au (∥ b)", "relative_intensity": 0, "raman_active": false, "kinetic_energy": "Ta 35%, Nd 24%, Sr 23%"}, {"frequency_cm-1": 80, "symmetry": "Bu (⊥ b)", "relative_intensity": 9, "raman_active": false, "kinetic_energy": "Nd 42%, O 23%, Sr 19%"}, {"frequency_cm-1": 86, "symmetry": "Au (∥ b)", "relative_intensity": 3, "raman_active": false, "kinetic_energy": "Sr 49%, Nd 28%, Ta 15%"}, {"frequency_cm-1": 92, "symmetry": "Bu (⊥ b)", "relative_intensity": 4, "raman_active": false, "kinetic_energy": "Sr 51%, Ta 33%"}, {"frequency_cm-1": 100, "symmetry": "Au (∥ b)", "relative_intensity": 0, "raman_active": false, "kinetic_energy": "Ta 43%, Nd 42%"}, {"frequency_cm-1": 108, "symmetry": "Ag", "relative_intensity": null, "raman_active": true, "kinetic_energy": "Sr 72%, O 28%"}, {"frequency_cm-1": 110, "symmetry": "Bu (⊥ b)", "relative_intensity": 17, "raman_active": false, "kinetic_energy": "Sr 43%, Ta 20%, Nd 19%"}, {"frequency_cm-1": 110, "symmetry": "Ag", "relative_intensity": null, "raman_active": true, "kinetic_energy": "Sr 68%, O 32%"}, {"frequency_cm-1": 113, "symmetry": "Au (∥ b)", "relative_intensity": 0, "raman_active": false, "kinetic_energy": "Sr 70%, Nd 16%"}, {"frequency_cm-1": 116, "symmetry": "Bg", "relative_intensity": null, "raman_active": true, "kinetic_energy": "Sr 84%, O 16%"}, {"frequency_cm-1": 123, "symmetry": "Ag", "relative_intensity": null, "raman_active": true, "kinetic_energy": "Sr 94%"}, {"frequency_cm-1": 138, "symmetry": "Bu (⊥ b)", "relative_intensity": 11, "raman_active": false, "kinetic_energy": "Sr 57%, O 19%, Ta 16%"}, {"frequency_cm-1": 139, "symmetry": "Bg", "relative_intensity": null, "raman_active": true, "kinetic_energy": "Sr 81%, O 19%"}, {"frequency_cm-1": 143, "symmetry": "Au (∥ b)", "relative_intensity": 18, "raman_active": false, "kinetic_energy": "Sr 46%, O 21%, Ta 19%"}, {"frequency_cm-1": 147, "symmetry": "Au (∥ b)", "relative_intensity": 9, "raman_active": false, "kinetic_energy": "Nd 41%, Sr 27%, Ta 18%"}, {"frequency_cm-1": 148, "symmetry": "Bg", "relative_intensity": null, "raman_active": true, "kinetic_energy": "Sr 90%"}, {"frequency_cm-1": 159, "symmetry": "Bu (⊥ b)", "relative_intensity": 38, "raman_active": false, "kinetic_energy": "Nd 61%, O 21%"}, {"frequency_cm-1": 162, "symmetry": "Bu (⊥ b)", "relative_intensity": 48, "raman_active": false, "kinetic_energy": "Nd 58%, O 29%"}, {"frequency_cm-1": 163, "symmetry": "Bg", "relative_intensity": null, "raman_active": true, "kinetic_energy": "O 71%, Sr 29%", "motion": "turns TaO₆ groups"}, {"frequency_cm-1": 173, "symmetry": "Au (∥ b)", "relative_intensity": 1, "raman_active": false, "kinetic_energy": "O 65%, Nd 19%", "motion": "bends TaO₆ groups"}, {"frequency_cm-1": 179, "symmetry": "Au (∥ b)", "relative_intensity": 16, "raman_active": false, "kinetic_energy": "Nd 50%, O 24%, Ta 24%"}, {"frequency_cm-1": 186, "symmetry": "Ag", "relative_intensity": null, "raman_active": true, "kinetic_energy": "Sr 51%, O 49%"}, {"frequency_cm-1": 188, "symmetry": "Bg", "relative_intensity": null, "raman_active": true, "kinetic_energy": "O 97%", "motion": "turns TaO₆ groups"}, {"frequency_cm-1": 190, "symmetry": "Bu (⊥ b)", "relative_intensity": 3, "raman_active": false, "kinetic_energy": "Sr 32%, Nd 28%, O 23%"}, {"frequency_cm-1": 214, "symmetry": "Ag", "relative_intensity": null, "raman_active": true, "kinetic_energy": "O 89%", "motion": "turns TaO₆ groups"}, {"frequency_cm-1": 216, "symmetry": "Au (∥ b)", "relative_intensity": 3, "raman_active": false, "kinetic_energy": "O 67%", "motion": "bends TaO₆ groups"}, {"frequency_cm-1": 230, "symmetry": "Bu (⊥ b)", "relative_intensity": 13, "raman_active": false, "kinetic_energy": "O 61%, Ta 28%", "motion": "bends TaO₆ groups"}, {"frequency_cm-1": 232, "symmetry": "Bu (⊥ b)", "relative_intensity": 15, "raman_active": false, "kinetic_energy": "O 59%, Ta 30%", "motion": "bends TaO₆ groups"}, {"frequency_cm-1": 232, "symmetry": "Au (∥ b)", "relative_intensity": 5, "raman_active": false, "kinetic_energy": "O 68%", "motion": "bends TaO₆ groups"}, {"frequency_cm-1": 256, "symmetry": "Au (∥ b)", "relative_intensity": 100, "raman_active": false, "kinetic_energy": "O 58%, Ta 33%", "motion": "bends TaO₆ groups"}, {"frequency_cm-1": 270, "symmetry": "Bg", "relative_intensity": null, "raman_active": true, "kinetic_energy": "O 91%", "motion": "turns TaO₆ groups"}, {"frequency_cm-1": 283, "symmetry": "Au (∥ b)", "relative_intensity": 0, "raman_active": false, "kinetic_energy": "O 77%", "motion": "bends TaO₆ groups"}, {"frequency_cm-1": 284, "symmetry": "Ag", "relative_intensity": null, "raman_active": true, "kinetic_energy": "O 98%", "motion": "turns TaO₆ groups"}, {"frequency_cm-1": 289, "symmetry": "Bu (⊥ b)", "relative_intensity": 57, "raman_active": false, "kinetic_energy": "O 67%, Ta 20%", "motion": "bends TaO₆ groups"}, {"frequency_cm-1": 296, "symmetry": "Bu (⊥ b)", "relative_intensity": 75, "raman_active": false, "kinetic_energy": "O 71%, Ta 18%", "motion": "bends TaO₆ groups"}, {"frequency_cm-1": 316, "symmetry": "Bu (⊥ b)", "relative_intensity": 46, "raman_active": false, "kinetic_energy": "O 82%", "motion": "bends TaO₆ groups"}, {"frequency_cm-1": 344, "symmetry": "Bu (⊥ b)", "relative_intensity": 3, "raman_active": false, "kinetic_energy": "O 86%", "motion": "bends TaO₆ groups"}, {"frequency_cm-1": 347, "symmetry": "Au (∥ b)", "relative_intensity": 2, "raman_active": false, "kinetic_energy": "O 77%, Ta 15%", "motion": "bends TaO₆ groups"}, {"frequency_cm-1": 354, "symmetry": "Ag", "relative_intensity": null, "raman_active": true, "kinetic_energy": "O 99%", "motion": "bends TaO₆ groups"}, {"frequency_cm-1": 384, "symmetry": "Bg", "relative_intensity": null, "raman_active": true, "kinetic_energy": "O 99%", "motion": "bends TaO₆ groups"}, {"frequency_cm-1": 405, "symmetry": "Bg", "relative_intensity": null, "raman_active": true, "kinetic_energy": "O 99%", "motion": "bends TaO₆ groups"}, {"frequency_cm-1": 414, "symmetry": "Ag", "relative_intensity": null, "raman_active": true, "kinetic_energy": "O 100%", "motion": "bends TaO₆ groups"}, {"frequency_cm-1": 418, "symmetry": "Ag", "relative_intensity": null, "raman_active": true, "kinetic_energy": "O 100%", "motion": "bends TaO₆ groups"}, {"frequency_cm-1": 422, "symmetry": "Au (∥ b)", "relative_intensity": 1, "raman_active": false, "kinetic_energy": "O 87%", "motion": "bends TaO₆ groups"}, {"frequency_cm-1": 447, "symmetry": "Bg", "relative_intensity": null, "raman_active": true, "kinetic_energy": "O 100%", "motion": "bends TaO₆ groups"}, {"frequency_cm-1": 471, "symmetry": "Bu (⊥ b)", "relative_intensity": 15, "raman_active": false, "kinetic_energy": "O 99%", "motion": "stretches Ta–O antisymmetrically"}, {"frequency_cm-1": 478, "symmetry": "Au (∥ b)", "relative_intensity": 19, "raman_active": false, "kinetic_energy": "O 96%", "motion": "stretches Ta–O antisymmetrically"}, {"frequency_cm-1": 478, "symmetry": "Au (∥ b)", "relative_intensity": 61, "raman_active": false, "kinetic_energy": "O 99%", "motion": "stretches Ta–O antisymmetrically"}, {"frequency_cm-1": 488, "symmetry": "Bu (⊥ b)", "relative_intensity": 66, "raman_active": false, "kinetic_energy": "O 99%", "motion": "stretches Ta–O antisymmetrically"}, {"frequency_cm-1": 503, "symmetry": "Bu (⊥ b)", "relative_intensity": 65, "raman_active": false, "kinetic_energy": "O 99%", "motion": "stretches Ta–O antisymmetrically"}, {"frequency_cm-1": 504, "symmetry": "Au (∥ b)", "relative_intensity": 7, "raman_active": false, "kinetic_energy": "O 97%", "motion": "stretches Ta–O antisymmetrically"}, {"frequency_cm-1": 551, "symmetry": "Ag", "relative_intensity": null, "raman_active": true, "kinetic_energy": "O 100%", "motion": "stretches Ta–O antisymmetrically"}, {"frequency_cm-1": 561, "symmetry": "Bg", "relative_intensity": null, "raman_active": true, "kinetic_energy": "O 100%", "motion": "stretches Ta–O antisymmetrically"}, {"frequency_cm-1": 567, "symmetry": "Ag", "relative_intensity": null, "raman_active": true, "kinetic_energy": "O 100%", "motion": "stretches Ta–O antisymmetrically"}, {"frequency_cm-1": 679, "symmetry": "Bg", "relative_intensity": null, "raman_active": true, "kinetic_energy": "O 99%", "motion": "stretches Ta–O antisymmetrically"}, {"frequency_cm-1": 771, "symmetry": "Bg", "relative_intensity": null, "raman_active": true, "kinetic_energy": "O 100%", "motion": "stretches Ta–O symmetrically"}, {"frequency_cm-1": 780, "symmetry": "Ag", "relative_intensity": null, "raman_active": true, "kinetic_energy": "O 100%", "motion": "stretches Ta–O symmetrically"}]}, "structure": {"cell": {"a": 5.871, "b": 6.015, "c": 10.203, "beta": 124.82}, "sites": [["Sr", "4e", 0.2604, 0.0443, 0.7487], ["Nd", "2a", 0, 0, 0], ["Ta", "2d", 0.5, 0, 0.5], ["O", "4e", 0.1772, 0.0352, 0.2722], ["O", "4e", 0.2735, 0.6863, 0.0469], ["O", "4e", 0.3732, 0.2729, 0.555]], "relaxed_in": "r²SCAN", "starting_structure": "a measured one from the Crystallography Open Database"}, "ground_state": {"method": "r²SCAN", "program": "our DFT code", "energy_above_hull_meV_per_atom": 0, "magnetic_order_without_4f_moments": "none"}, "notes_on_the_results": {"notes": ["The Born charges, as means over directions and each element's atoms, are 2.46 for Sr, 4.60 for Nd, 6.78 for Ta and −2.72 for O. A line's dipole needn't follow from the mean Born charges, since their principal values run from −4.48 to −1.72 for O."]}, "run_times": {"this_property": ["Our DFT code, r²SCAN DFPT Γ-point phonons, permittivity and Born charges with their ground state (20 atoms, 36 k-points, 144-point k-mesh for the field's response in a reduced basis): 9.6 min on 16 vCPUs (AMD EPYC)."]}}